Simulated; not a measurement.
{"formula": "Cs2NaSnOF5", "space_group": "I4mm", "property": "relaxed structure and formation energy", "method": {"name": "r²SCAN", "program": "dft", "known_error": "On oxides and halides in our tests, it missed measured formation enthalpies by 0.07 eV per atom and volumes by 1% on average. Its competing phases and elements may have used any of our builds. Put on one zero, their energies agreed within 0.13 meV per atom in nine of ten, but about one magnetic run in fifty ended in another state."}, "notes": ["The values with spin–orbit coupling rest on a further run, with no atom moved. All the others leave it out.", "The hull is built from a list of measured and predicted phases of these elements, in the same method. Most of those were relaxed by a learned potential and then loosely by DFT, which in a few left the potential's cell as it was.", "A label such as F1 counts that element's sites, in the structure's order.", "Our list of phases has no other structure of this formula, so none was compared.", "The gap of a halide in r²SCAN is typically 25 to 35% too narrow, by our tests."], "structure": {"cell": {"a": 6.182, "c": 9.433}, "sites": [["Cs", "4b", 0, 0.5, 0], ["Na", "2a", 0, 0, 0.2097], ["Sn", "2a", 0, 0, 0.7689], ["O", "2a", 0, 0, 0.9706], ["F", "2a", 0, 0, 0.5562], ["F", "8c", 0.2338, 0.2338, 0.7449]], "relaxed_in": "r²SCAN", "before_relaxation": {"source": "a calculated one from the Open Quantum Materials Database", "space_group": "I4mm", "cell": {"a": 6.179, "c": 8.624}, "sites": [["Cs", "4b", 0, 0.5, 0], ["Na", "2a", 0, 0, 0.2438], ["Sn", "2a", 0, 0, 0.7675], ["O", "2a", 0, 0, 0.9874], ["F", "2a", 0, 0, 0.5296], ["F", "8c", 0.2354, 0.2354, 0.7421]]}}, "values": {"formation_energy_eV_per_atom": -2.754, "energy_above_hull_meV_per_atom": 48, "cohesive_energy_eV_per_atom": 4.05, "band_gap_eV": 3.54, "gap_is_direct": true, "least_direct_gap_eV": 3.54, "density_g_per_cm3": 4.78, "volume_Å3_per_atom": 18.03, "magnetic_order": "none", "formation_energy_with_spin_orbit_eV_per_atom": -2.752, "band_gap_with_spin_orbit_eV": 3.54, "least_direct_gap_with_spin_orbit_eV": 3.54, "dimensions_of_bonding": 3, "is_polar": true, "nearest_neighbours_Å": {"Sn–O": 1.9, "Sn–F": 2.01, "Na–O": 2.26, "Cs–O": 3.1}, "neighbours": {"Cs": "2 O at 3.10 Å and 10 F (2 at 3.14, 4 at 3.18 and 4 at 3.25 Å) [CsO₂F₁₀ cuboctahedron]", "Na": "1 O at 2.26 Å and 4 F at 2.35 Å [NaOF₄ square pyramid]", "Sn": "1 O at 1.90 Å and 5 F (1 at 2.01 and 4 at 2.06 Å) [SnOF₅ octahedron, angles 84 to 96°]", "O": "1 Sn at 1.90 Å, 1 Na at 2.26 Å and 4 Cs at 3.10 Å", "F1": "1 Sn at 2.01 Å and 4 Cs at 3.14 Å", "F2": "1 Sn at 2.06 Å, 1 Na at 2.35 Å and 4 Cs (2 at 3.18 and 2 at 3.25 Å)"}, "shortest_distances_of_other_pairs_Å": {"Cs–Na": 3.67, "Cs–Sn": 3.78}, "lowest_mixture_of_other_formulas": [{"formula": "Cs2SnOF4", "space_group": "Pnma", "share_of_atoms": 0.8, "formation_energy_eV_per_atom": -2.765, "structure_is_by_analogy": true}, {"formula": "NaF", "space_group": "Fm-3m", "share_of_atoms": 0.2, "formation_energy_eV_per_atom": -2.951, "structure_is_from": "the Materials Project"}], "energy_above_that_mixture_meV_per_atom": 48}, "notes_on_the_results": {"notes": ["DFT reaches this structure both by itself and after a learned potential has taken the relaxation's first steps. No distortion of lower symmetry was looked for, except any that an order of spins or orbitals brings, so the crystal may be unstable against one.", "Through its 1 O and 4 F, Na shares corners with 5 Sn. Through its 1 O and 5 F, Sn shares corners with 5 Na. That count leaves out Cs.", "The formation energy is relative to bcc Cs, bcc Na, grey Sn, O₂ molecules and F₂ molecules.", "No moments survive from a start with parallel spins.", "The band gap is direct, at Γ."]}, "run_times": {"relaxation_and_ground_state": ["The learned potential PET-MAD, first guess at the structure, which DFT may not use (10 atoms): 13 s on 4 vCPUs (Intel Xeon).", "r²SCAN single point, 4 runs (10 atoms): from 10 s (75 k-points) to 19 s (200 k-points) on 4 vCPUs (Intel Xeon), summing to 64 s.", "r²SCAN relaxation, 3 runs (10 atoms, 75 k-points): from 14 s (2 steps) to 25 s (7 steps) on 4 vCPUs (Intel Xeon), summing to 61 s.", "r²SCAN single point with band energies, 4 runs (10 atoms, 75 k-points): from 10 s (bands at 4 k-points) to 20 s (bands at 59 k-points) on 4 vCPUs (Intel Xeon), summing to 53 s.", "r²SCAN+SOC single point with band energies (10 atoms, 75 k-points, bands at 8 k-points): 29 s on 4 vCPUs (Intel Xeon).", "Together these used 15 vCPU-minutes."]}}